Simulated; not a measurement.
{"formula": "La5Ir4Sn10", "space_group": "P4/mbm", "property": "electric field gradients and quadrupole couplings", "method": {"name": "r²SCAN", "program": "dft", "known_error": "These runs use's own PAW data, which differ from the ground state's."}, "notes": ["The gradients are for atoms at rest. Vzz is the tensor's principal value of largest size. A coupling is the size of eQVzz/h, for the isotope's tabulated quadrupole moment Q (Stone, IAEA, INDC(NDS)-0833, 2021). A site's number counts its element's sites in the structure's order.", "Spin–orbit coupling is left out, which can move the gradients at and beside Ir and Sn. In our tests it moved some heavy elements' by next to nothing, and Bi's in Bi₂Se₃ by over half."], "caution": "Some of these results are doubtful; see the notes after them.", "structure": {"cell": {"a": 14.196, "c": 4.719}, "sites": [["La", "2a", 0, 0, 0], ["La", "4h", 0.1109, 0.6109, 0.5], ["La", "4h", 0.3229, 0.8229, 0.5], ["Ir", "8i", 0.0272, 0.2453, 0], ["Sn", "4g", 0.4295, 0.9295, 0], ["Sn", "8i", 0.1546, 0.8015, 0], ["Sn", "8j", 0.0018, 0.1636, 0.5]], "relaxed_in": "r²SCAN", "starting_structure": "a calculated one from the Materials Project"}, "values": {"sites": {"La1": {"Vzz_1e21_V_per_m2": 5.34, "asymmetry": 0.0, "isotope": "139La", "quadrupole_coupling_size_MHz": 26.6, "highest_NQR_line_MHz": 5.7}, "La2": {"Vzz_1e21_V_per_m2": -3.52, "asymmetry": 0.74, "isotope": "139La", "quadrupole_coupling_size_MHz": 17.5, "highest_NQR_line_MHz": 3.54}, "La3": {"Vzz_1e21_V_per_m2": 7.28, "asymmetry": 0.07, "isotope": "139La", "quadrupole_coupling_size_MHz": 36.3, "highest_NQR_line_MHz": 7.77}, "Ir": {"Vzz_1e21_V_per_m2": 8.2, "asymmetry": 0.94, "Vzz_axis": "at right angles to c (towards a neighbouring Sn)", "isotope": "191Ir", "quadrupole_coupling_size_MHz": 162, "highest_NQR_line_MHz": 92.1}, "Sn1": {"Vzz_1e21_V_per_m2": 9.7, "asymmetry": 0.92}, "Sn2": {"Vzz_1e21_V_per_m2": -18.7, "asymmetry": 0.25}, "Sn3": {"Vzz_1e21_V_per_m2": 28.8, "asymmetry": 0.18}}}, "ground_state": {"method": "r²SCAN", "program": "dft", "energy_above_hull_meV_per_atom": 12, "magnetic_order": "none"}, "notes_on_the_results": {"notes": ["By Löwdin's projections in the DFT code, Ir's d orbitals hold 8.18 electrons, and dxy + dx²−y² − (dxz + dyz)/2 − dz² is +0.06, with z along the axis of Vzz. These counts move charge from anions to cations, so they compare only between sites with like neighbours, and to about 0.03 electron. A positive imbalance makes Vzz more positive, but uneven p orbitals, which aren't counted, often outweigh it.", "The gradient at Ir is less sure than the known error says.", "At La1, La2, La3, Sn1, Sn2 and Sn3, a coarser mesh of k-points may change the gradient by up to a quarter, or by 0.04 × 10²¹ V/m² where it is small.", "Where the asymmetry is near 1, Vzz's sign and axis say little."]}, "run_times": {"this_property": ["r²SCAN single point with electric field gradients (38 atoms, 108 k-points): 5.0 min on 4 vCPUs (Intel Xeon).", "r²SCAN single point with electric field gradients on a coarser k-mesh as a check (38 atoms, 81 k-points): 73 s on 4 vCPUs (Intel Xeon).", "r²SCAN single point (38 atoms, 108 k-points): 84 s on 16 vCPUs (AMD EPYC).", "Together these used 47 vCPU-minutes."]}}